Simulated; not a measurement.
{"formula": "CeTe2Br2", "space_group": "C2/m", "property": "effective masses", "method": {"name": "r²SCAN+rVV10 without spin–orbit coupling or phonons, as the bare bands' conductivity masses, averaged over each edge's carriers at 300 K", "program": "The DFT code and BoltzTraP2 26.3.1", "known_error": "We have no test on magnets or on bands as narrow as its holes', whose masses depend strongly on the functional, and whose real carriers often hop as small polarons."}, "notes": ["The layers lie in the ab plane.", "A carrier's mass is the harmonic mean over directions.", "The distance to the next band is the least at one k-point, among the states within 0.1 eV of the edge.", "Spin–orbit coupling on its heavy atoms can change the masses markedly.", "The moments are held in their order, which a real crystal may have lost at 300 K. Another order, even of nearly the same energy, can halve or double a heavy mass.", "The remaining notes are on the crystal's structure and ground state.", "r²SCAN leaves the 4f electron of trivalent Ce at the Fermi level, which can make an insulator a metal. A partly filled 4f shell has several states in r²SCAN, and a calculation can end in one that is up to 0.1 eV per atom above the lowest.", "Beside the open 4f shell of trivalent Ce, Eu or Yb, the gap in r²SCAN+rVV10 usually opens at the 4f levels, and was 4 to 8 times too narrow in our tests on five oxides.", "r²SCAN+rVV10 can choose the wrong magnetic order, or give one to a crystal that really has none."], "caution": "Some of these results are doubtful; see the notes after them.", "structure": {"cell": {"a": 7.276, "b": 14.57, "c": 7.315, "beta": 115.4}, "sites": [["Ce", "4g", 0, 0.1576, 0], ["Te", "4i", 0.1392, 0, 0.3515], ["Te", "4i", 0.3519, 0, 0.1304], ["Br", "8j", 0.2871, 0.2901, 0.2528]], "relaxed_in": "r²SCAN+rVV10", "starting_structure": "a calculated one from the Alexandria database"}, "values": {"electron_mass_mₑ": 1.4, "electron_masses_by_direction_mₑ": {"at 4° from [101]": 0.5, "at 4° from [10−1]": 15, "along b": 20}, "electron_mass_within_layers_mₑ": 3.7, "electron_density_of_states_mass_mₑ": 5.1, "effective_density_of_conduction_states_at_300_K_per_cm3": 2.9e+20, "distance_to_the_next_conduction_band_of_its_spin_eV": 0.27, "hole_mass_mₑ": 4.5, "hole_masses_by_direction_mₑ": {"at 3° from [101]": 2.4, "at 3° from [10−1]": 6.8, "along b": 11}, "hole_mass_within_layers_mₑ": 6.1, "hole_density_of_states_mass_mₑ": 6.2, "effective_density_of_valence_states_at_300_K_per_cm3": 3.9e+20, "distance_to_the_next_valence_band_of_its_spin_eV": 0.0}, "ground_state": {"method": "r²SCAN+rVV10", "program": "dft", "energy_above_hull_meV_per_atom": 116, "magnetic_order": "antiferromagnetic", "kind_of_order_is_decided_in_this_method": false}, "notes_on_the_results": {"notes": ["The gap of these bands, 0.19 eV, is well under HSE06's, 0.43, so their edges may be other states than the real ones, or have other shapes.", "The conduction band may be cerium's 4f, which r²SCAN misplaces.", "The magnetic cell is twice as large as the crystal's primitive cell. That folds the bands, so the next band can be the same one, brought from another wavevector.", "A check of the slopes at some points suggests that the interpolation makes the holes about 8% too heavy.", "The remaining notes are on the crystal's structure and ground state.", "The crystal's relaxation moved far from the starting structure.", "The magnetic order is undecided, since the states that were compared may fill their orbitals differently."]}, "run_times": {"this_property": ["r²SCAN+rVV10 single point with band energies, 7 runs (20 atoms, 160 k-points, spin-polarised): from 83 s (bands at 2 k-points) to 5.2 min (bands at 320 k-points) on 16 vCPUs (Intel Xeon), summing to 21 min.", "BoltzTraP2, band interpolation and Boltzmann transport (20 atoms, 16 bands, 742 irreducible k-points): 14 s on 4 vCPUs (AMD EPYC).", "Together these used 5.7 vCPU-hours."]}}